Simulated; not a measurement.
{"material": "amorphous Ga₀.₇La₀.₃O₁.₅ on 4H-SiC", "family": "amorphous insulators on GaN and silicon carbide", "design": {"channel": "4H-SiC", "host": "Ga", "guest": "La", "share": 0.3, "nitrogen": 0}, "what": "one periodic stack of amorphous Ga₀.₇La₀.₃O₁.₅ and 4H-SiC(0001), with two interfaces", "formula": "Ga28La12C120H24O72Si120", "method": "Quenched from the melt with the learned potential PET-MAD, and partly relaxed in r²SCAN with the channel's inner planes held. The barriers use this stack's line-up, HSE06 edges for the channel, and dielectric-dependent PBE0 edges for the vibrating glass. The channel is two mirrored halves, whose backs are capped with hydrogen and face each other across a gap.", "check_against_measurements": {"summary": "Barriers for holes were compared with 18 photoemission values from three groups, mostly of simple oxides on GaN. A change of insulator within one group's values was 0.63 eV off, against 1.03 eV for predicting no change, but among the metal oxides alone it was hardly better than predicting no change. Barriers for electrons failed the same check (1.6 eV off, no better than no change), and oxynitrides, the interface's own dipole and the other properties are unchecked.", "properties": {"barrier for holes": {"bar": "missed, with an error in a change of 0.63 eV, where 0.5 was allowed and predicting no change gives 1.03", "least_change_taken_as_resolved": "0.65 eV"}}, "failed": {"barrier for electrons": "an error in a change of 1.63 eV, against a bar of 0.50 and 1.60 for predicting no change"}}, "known_limit": "Against 12 measured cases on GaN and SiC, ten of this method's conduction edges were within about 0.8 eV, as often high as low. MgO's was about 3 eV too low, and that of an oxide of Al and Ti 1.5 eV too high. So a change in the barrier for electrons between insulators was no better than predicting none.", "caveats": ["By our own rule, a cell is partly crystallised if its cations' strongest Bragg peak is over half a perfect crystal's. Glassy ones have 0.15 to 0.4 of it, and some lie between.", "The hybrid's gaps of these glasses can miss those of real films by about 2 eV either way. Silica's is 9.9 eV against a measured 8.9 (Afanas'ev and Stesmans, 2000), and MgO's barriers on GaN are 2.3 eV for holes and 0.1 for electrons, against a measured 1.2 and 2.8 (Supardan and colleagues, 2019)."], "quench_ps": 13.8, "partly_crystallised": false, "strongest_bragg_peak_of_the_cations": 0.35, "barriers_ev": {"electrons": -0.637, "holes": 2.565}, "r2scan_gap_at_one_k_point_ev": 1.978, "largest_force_left_ev_angstrom": 0.127, "structure_from_learned_potential": {"lattice_angstrom": [[9.228, 5.328, 0.0], [-9.228, 5.328, 0.0], [0.0, 0.0, 45.13]], "sites_fractional": [["Si", 0.9869, 0.4928, 0.607], ["Si", 0.1616, 0.8343, 0.6091], ["Si", 0.9962, 0.9973, 0.6066], ["Si", 0.1566, 0.3285, 0.6082], ["Si", 0.3297, 0.6625, 0.6096], ["Si", 0.3297, 0.1737, 0.6072], ["Si", 0.5044, 0.5023, 0.606], ["Si", 0.6622, 0.8314, 0.606], ["Si", 0.495, 0.9973, 0.6081], ["Si", 0.6604, 0.3313, 0.607], ["Si", 0.8324, 0.6689, 0.6077], ["Si", 0.8252, 0.1633, 0.6076], ["C", 0.1618, 0.6644, 0.5958], ["C", 0.3289, 0.0014, 0.5949], ["C", 0.1608, 0.1658, 0.5931], ["C", 0.3298, 0.4964, 0.5949], ["C", 0.4938, 0.8299, 0.5937], ["C", 0.4976, 0.3337, 0.5925], ["C", 0.6678, 0.6686, 0.5924], ["C", 0.8298, 0.9995, 0.5935], ["C", 0.6611, 0.1641, 0.5933], ["C", 0.8267, 0.5002, 0.5932], ["C", 0.998, 0.8322, 0.5933], ["C", 0.9931, 0.33, 0.5933], ["Si", 0.1661, 0.6665, 0.5525], ["Si", 0.3324, 0.0002, 0.5522], ["Si", 0.1657, 0.1667, 0.5514], ["Si", 0.3324, 0.4994, 0.5521], ["Si", 0.4984, 0.8325, 0.5517], ["Si", 0.4997, 0.3333, 0.5511], ["Si", 0.6673, 0.667, 0.551], ["Si", 0.8328, 0.0003, 0.5515], ["Si", 0.6657, 0.1661, 0.5516], ["Si", 0.8321, 0.5002, 0.5515], ["Si", 0.9999, 0.8329, 0.5515], ["Si", 0.9988, 0.3325, 0.5515], ["C", 0.1667, 0.5, 0.5376], ["C", 0.3333, 0.8333, 0.5376], ["C", 0.1667, 1.0, 0.5376], ["C", 0.3333, 0.3333, 0.5376], ["C", 0.5, 0.6667, 0.5376], ["C", 0.5, 0.1667, 0.5376], ["C", 0.6667, 0.5, 0.5376], ["C", 0.8333, 0.8333, 0.5376], ["C", 0.6667, 1.0, 0.5376], ["C", 0.8333, 0.3333, 0.5376], ["C", 0.0, 0.6667, 0.5376], ["C", 0.0, 0.1667, 0.5376], ["Si", 0.1667, 0.5, 0.4956], ["Si", 0.3333, 0.8333, 0.4956], ["Si", 0.1667, 1.0, 0.4956], ["Si", 0.3333, 0.3333, 0.4956], ["Si", 0.5, 0.6667, 0.4956], ["Si", 0.5, 0.1667, 0.4956], ["Si", 0.6667, 0.5, 0.4956], ["Si", 0.8333, 0.8333, 0.4956], ["Si", 0.6667, 1.0, 0.4956], ["Si", 0.8333, 0.3333, 0.4956], ["Si", 0.0, 0.6667, 0.4956], ["Si", 0.0, 0.1667, 0.4956], ["C", 0.1667, 0.6667, 0.4817], ["C", 0.3333, 0.0, 0.4817], ["C", 0.1667, 0.1667, 0.4817], ["C", 0.3333, 0.5, 0.4817], ["C", 0.5, 0.8333, 0.4817], ["C", 0.5, 0.3333, 0.4817], ["C", 0.6667, 0.6667, 0.4817], ["C", 0.8333, 0.0, 0.4817], ["C", 0.6667, 0.1667, 0.4817], ["C", 0.8333, 0.5, 0.4817], ["C", 0.0, 0.8333, 0.4817], ["C", 0.0, 0.3333, 0.4817], ["Si", 0.1667, 0.6667, 0.4398], ["Si", 0.3333, 0.0, 0.4398], ["Si", 0.1667, 0.1667, 0.4398], ["Si", 0.3333, 0.5, 0.4398], ["Si", 0.5, 0.8333, 0.4398], ["Si", 0.5, 0.3333, 0.4398], ["Si", 0.6667, 0.6667, 0.4398], ["Si", 0.8333, 0.0, 0.4398], ["Si", 0.6667, 0.1667, 0.4398], ["Si", 0.8333, 0.5, 0.4398], ["Si", 0.0, 0.8333, 0.4398], ["Si", 0.0, 0.3333, 0.4398], ["C", 1.0, 0.5, 0.426], ["C", 0.1667, 0.8333, 0.426], ["C", 0.0, 0.0, 0.426], ["C", 0.1667, 0.3333, 0.426], ["C", 0.3333, 0.6667, 0.426], ["C", 0.3333, 0.1667, 0.426], ["C", 0.5, 0.5, 0.426], ["C", 0.6667, 0.8333, 0.426], ["C", 0.5, 1.0, 0.426], ["C", 0.6667, 0.3333, 0.426], ["C", 0.8333, 0.6667, 0.426], ["C", 0.8333, 0.1667, 0.426], ["Si", 1.0, 0.5, 0.3841], ["Si", 0.1667, 0.8333, 0.3841], ["Si", 0.0, 0.0, 0.3841], ["Si", 0.1667, 0.3333, 0.3841], ["Si", 0.3333, 0.6667, 0.3841], ["Si", 0.3333, 0.1667, 0.3841], ["Si", 0.5, 0.5, 0.3841], ["Si", 0.6667, 0.8333, 0.3841], ["Si", 0.5, 1.0, 0.3841], ["Si", 0.6667, 0.3333, 0.3841], ["Si", 0.8333, 0.6667, 0.3841], ["Si", 0.8333, 0.1667, 0.3841], ["C", 0.1667, 0.6667, 0.3701], ["C", 0.3333, 0.0, 0.3701], ["C", 0.1667, 0.1667, 0.3701], ["C", 0.3333, 0.5, 0.3701], ["C", 0.5, 0.8333, 0.3701], ["C", 0.5, 0.3333, 0.3701], ["C", 0.6667, 0.6667, 0.3701], ["C", 0.8333, 0.0, 0.3701], ["C", 0.6667, 0.1667, 0.3701], ["C", 0.8333, 0.5, 0.3701], ["C", 0.0, 0.8333, 0.3701], ["C", 0.0, 0.3333, 0.3701], ["H", 0.1667, 0.6667, 0.3464], ["H", 0.3333, 0.0, 0.3464], ["H", 0.1667, 0.1667, 0.3464], ["H", 0.3333, 0.5, 0.3464], ["H", 0.5, 0.8333, 0.3464], ["H", 0.5, 0.3333, 0.3464], ["H", 0.6667, 0.6667, 0.3464], ["H", 0.8333, 0.0, 0.3464], ["H", 0.6667, 0.1667, 0.3464], ["H", 0.8333, 0.5, 0.3464], ["H", 0.0, 0.8333, 0.3464], ["H", 0.0, 0.3333, 0.3464], ["Si", 0.0025, 0.5013, 0.9997], ["Si", 0.1688, 0.8356, 0.0], ["Si", 0.0059, 0.0075, 0.9995], ["Si", 0.1666, 0.3358, 0.9993], ["Si", 0.337, 0.6728, 0.9987], ["Si", 0.3341, 0.168, 0.0013], ["Si", 0.5026, 0.5011, 0.9998], ["Si", 0.6689, 0.8339, 0.9991], ["Si", 0.5009, 0.0041, 0.0006], ["Si", 0.667, 0.3351, 0.0004], ["Si", 0.8331, 0.6648, 0.0011], ["Si", 0.8345, 0.1701, 0.0002], ["C", 0.1687, 0.6688, 0.0133], ["C", 0.3337, 0.001, 0.0144], ["C", 0.1695, 0.1717, 0.0143], ["C", 0.3342, 0.5041, 0.0125], ["C", 0.5024, 0.8364, 0.0132], ["C", 0.5008, 0.3342, 0.0145], ["C", 0.6675, 0.6685, 0.0144], ["C", 0.8355, 0.0022, 0.0129], ["C", 0.6677, 0.1683, 0.0142], ["C", 0.8356, 0.4991, 0.0143], ["C", 0.0024, 0.8371, 0.0134], ["C", 0.0013, 0.3353, 0.014], ["Si", 0.167, 0.6669, 0.0555], ["Si", 0.3333, 0.0, 0.0561], ["Si", 0.167, 0.1677, 0.0559], ["Si", 0.3334, 0.5009, 0.0551], ["Si", 0.5004, 0.8335, 0.0555], ["Si", 0.5002, 0.3336, 0.056], ["Si", 0.6666, 0.6671, 0.0557], ["Si", 0.8337, 0.0001, 0.0553], ["Si", 0.6669, 0.167, 0.0559], ["Si", 0.8337, 0.4995, 0.0558], ["Si", 0.0006, 0.8343, 0.0555], ["Si", 0.0002, 0.3337, 0.0557], ["C", 0.1667, 0.5, 0.0696], ["C", 0.3333, 0.8333, 0.0696], ["C", 0.1667, 1.0, 0.0696], ["C", 0.3333, 0.3333, 0.0696], ["C", 0.5, 0.6667, 0.0696], ["C", 0.5, 0.1667, 0.0696], ["C", 0.6667, 0.5, 0.0696], ["C", 0.8333, 0.8333, 0.0696], ["C", 0.6667, 1.0, 0.0696], ["C", 0.8333, 0.3333, 0.0696], ["C", 0.0, 0.6667, 0.0696], ["C", 0.0, 0.1667, 0.0696], ["Si", 0.1667, 0.5, 0.1116], ["Si", 0.3333, 0.8333, 0.1116], ["Si", 0.1667, 1.0, 0.1116], ["Si", 0.3333, 0.3333, 0.1116], ["Si", 0.5, 0.6667, 0.1116], ["Si", 0.5, 0.1667, 0.1116], ["Si", 0.6667, 0.5, 0.1116], ["Si", 0.8333, 0.8333, 0.1116], ["Si", 0.6667, 1.0, 0.1116], ["Si", 0.8333, 0.3333, 0.1116], ["Si", 0.0, 0.6667, 0.1116], ["Si", 0.0, 0.1667, 0.1116], ["C", 0.1667, 0.6667, 0.1256], ["C", 0.3333, 0.0, 0.1256], ["C", 0.1667, 0.1667, 0.1256], ["C", 0.3333, 0.5, 0.1256], ["C", 0.5, 0.8333, 0.1256], ["C", 0.5, 0.3333, 0.1256], ["C", 0.6667, 0.6667, 0.1256], ["C", 0.8333, 0.0, 0.1256], ["C", 0.6667, 0.1667, 0.1256], ["C", 0.8333, 0.5, 0.1256], ["C", 0.0, 0.8333, 0.1256], ["C", 0.0, 0.3333, 0.1256], ["Si", 0.1667, 0.6667, 0.1674], ["Si", 0.3333, 0.0, 0.1674], ["Si", 0.1667, 0.1667, 0.1674], ["Si", 0.3333, 0.5, 0.1674], ["Si", 0.5, 0.8333, 0.1674], ["Si", 0.5, 0.3333, 0.1674], ["Si", 0.6667, 0.6667, 0.1674], ["Si", 0.8333, 0.0, 0.1674], ["Si", 0.6667, 0.1667, 0.1674], ["Si", 0.8333, 0.5, 0.1674], ["Si", 0.0, 0.8333, 0.1674], ["Si", 0.0, 0.3333, 0.1674], ["C", 1.0, 0.5, 0.1812], ["C", 0.1667, 0.8333, 0.1812], ["C", 0.0, 0.0, 0.1812], ["C", 0.1667, 0.3333, 0.1812], ["C", 0.3333, 0.6667, 0.1812], ["C", 0.3333, 0.1667, 0.1812], ["C", 0.5, 0.5, 0.1812], ["C", 0.6667, 0.8333, 0.1812], ["C", 0.5, 1.0, 0.1812], ["C", 0.6667, 0.3333, 0.1812], ["C", 0.8333, 0.6667, 0.1812], ["C", 0.8333, 0.1667, 0.1812], ["Si", 1.0, 0.5, 0.2232], ["Si", 0.1667, 0.8333, 0.2232], ["Si", 0.0, 0.0, 0.2232], ["Si", 0.1667, 0.3333, 0.2232], ["Si", 0.3333, 0.6667, 0.2232], ["Si", 0.3333, 0.1667, 0.2232], ["Si", 0.5, 0.5, 0.2232], ["Si", 0.6667, 0.8333, 0.2232], ["Si", 0.5, 1.0, 0.2232], ["Si", 0.6667, 0.3333, 0.2232], ["Si", 0.8333, 0.6667, 0.2232], ["Si", 0.8333, 0.1667, 0.2232], ["C", 0.1667, 0.6667, 0.2371], ["C", 0.3333, 0.0, 0.2371], ["C", 0.1667, 0.1667, 0.2371], ["C", 0.3333, 0.5, 0.2371], ["C", 0.5, 0.8333, 0.2371], ["C", 0.5, 0.3333, 0.2371], ["C", 0.6667, 0.6667, 0.2371], ["C", 0.8333, 0.0, 0.2371], ["C", 0.6667, 0.1667, 0.2371], ["C", 0.8333, 0.5, 0.2371], ["C", 0.0, 0.8333, 0.2371], ["C", 0.0, 0.3333, 0.2371], ["H", 0.1667, 0.6667, 0.2609], ["H", 0.3333, 0.0, 0.2609], ["H", 0.1667, 0.1667, 0.2609], ["H", 0.3333, 0.5, 0.2609], ["H", 0.5, 0.8333, 0.2609], ["H", 0.5, 0.3333, 0.2609], ["H", 0.6667, 0.6667, 0.2609], ["H", 0.8333, 0.0, 0.2609], ["H", 0.6667, 0.1667, 0.2609], ["H", 0.8333, 0.5, 0.2609], ["H", 0.0, 0.8333, 0.2609], ["H", 0.0, 0.3333, 0.2609], ["O", 0.1426, 0.4202, 0.837], ["O", 0.6124, 0.975, 0.9145], ["Ga", 0.4789, 0.9423, 0.8818], ["La", 0.8333, 0.0631, 0.8858], ["Ga", 0.7728, 0.8959, 0.7278], ["O", 0.5997, 0.9252, 0.8548], ["O", 0.446, 0.7619, 0.7403], ["La", 0.4338, 0.5514, 0.7457], ["La", 0.0708, 0.7501, 0.8133], ["O", 0.5772, 0.0453, 0.7927], ["O", 0.8395, 0.6873, 0.6451], ["O", 0.3262, 0.1582, 0.9646], ["Ga", 0.1907, 0.8861, 0.8842], ["Ga", 0.34, 0.8472, 0.7391], ["O", 0.35, 0.3118, 0.7223], ["La", 0.2867, 0.4287, 0.8854], ["O", 0.1318, 0.2254, 0.784], ["Ga", 0.0605, 0.5838, 0.883], ["O", 0.9058, 0.2765, 0.7605], ["Ga", 0.9959, 0.3319, 0.9367], ["O", 0.5038, 0.4933, 0.9645], ["O", 0.9364, 0.4903, 0.804], ["O", 0.1346, 0.5139, 0.9121], ["O", 0.9935, 0.7267, 0.7006], ["O", 0.8326, 0.1856, 0.9637], ["Ga", 0.0049, 0.7211, 0.7406], ["O", 0.3278, 0.6546, 0.6464], ["O", 0.4053, 0.0559, 0.8642], ["O", 0.3541, 0.3167, 0.918], ["O", 0.1392, 0.3176, 0.6446], ["O", 0.787, 0.826, 0.8921], ["Ga", 0.9401, 0.1316, 0.7736], ["O", 0.3101, 0.8353, 0.6974], ["O", 0.6681, 0.508, 0.9108], ["O", 0.1502, 0.8369, 0.6461], ["O", 0.0226, 0.024, 0.9632], ["Ga", 0.3463, 0.0221, 0.938], ["O", 0.5896, 0.3286, 0.8226], ["O", 0.6416, 0.2846, 0.7614], ["Ga", 0.6304, 0.6438, 0.8913], ["O", 0.4198, 0.0483, 0.7387], ["O", 0.8176, 0.8581, 0.6901], ["O", 0.4775, 0.6598, 0.907], ["O", 0.1775, 0.7804, 0.7615], ["O", 0.2693, 0.2552, 0.8465], ["O", 0.1983, 0.485, 0.7173], ["Ga", 0.6825, 0.6848, 0.6642], ["O", 0.533, 0.5174, 0.6419], ["La", 0.3797, 0.0756, 0.6778], ["La", 0.6456, 0.3307, 0.8764], ["O", 0.9294, 0.3339, 0.6931], ["O", 0.3203, 0.0885, 0.7989], ["La", 0.3443, 0.4023, 0.6751], ["O", 0.342, 0.6941, 0.9611], ["O", 0.0221, 0.5042, 0.9629], ["O", 0.8141, 0.159, 0.6445], ["O", 0.9697, 0.8227, 0.771], ["O", 0.8996, 0.4642, 0.8626], ["O", 0.6574, 0.8218, 0.6421], ["O", 0.1808, 0.8359, 0.9631], ["Ga", 0.7771, 0.2941, 0.6662], ["O", 0.4997, 0.0151, 0.9639], ["O", 0.8119, 0.9757, 0.798], ["Ga", 0.7942, 0.7939, 0.7862], ["O", 0.6531, 0.324, 0.643], ["O", 0.6669, 0.8319, 0.9628], ["Ga", 0.2853, 0.0968, 0.8391], ["Ga", 0.5757, 0.4987, 0.8213], ["La", 0.1228, 0.6172, 0.6766], ["Ga", 0.6213, 0.1387, 0.7324], ["Ga", 0.5197, 0.1787, 0.7945], ["O", 0.6568, 0.3259, 0.964], ["O", 0.4188, 0.473, 0.7987], ["Ga", 0.5197, 0.7942, 0.9367], ["O", 0.1136, 0.9315, 0.8498], ["O", 0.139, 0.0318, 0.6949], ["Ga", 0.6821, 0.0204, 0.8199], ["O", 0.4901, 0.988, 0.6442], ["O", 0.6886, 0.7399, 0.7524], ["La", 0.2128, 0.1004, 0.747], ["O", 0.1846, 0.0095, 0.9155], ["O", 0.0543, 0.2144, 0.9118], ["O", 0.7564, 0.6566, 0.8136], ["O", 0.9561, 0.4708, 0.6427], ["Ga", 0.2366, 0.3441, 0.8147], ["O", 0.5391, 0.5127, 0.8608], ["O", 0.831, 0.6521, 0.966], ["Ga", 0.6684, 0.1692, 0.9403], ["Ga", 0.8287, 0.3975, 0.7723], ["La", 0.9237, 0.8149, 0.9319], ["Ga", 0.0125, 0.403, 0.7292], ["Ga", 0.5316, 0.3755, 0.9389], ["O", 0.9939, 0.9908, 0.6429], ["Ga", 0.9551, 0.3794, 0.8332], ["O", 0.8198, 0.2673, 0.9117], ["O", 0.628, 0.2092, 0.6952], ["O", 0.828, 0.1867, 0.8389], ["La", 0.9689, 0.1302, 0.6801], ["O", 0.0499, 0.7097, 0.9098], ["O", 0.5392, 0.6273, 0.6942], ["Ga", 0.1675, 0.6732, 0.9403], ["O", 0.6928, 0.0151, 0.72], ["O", 0.1499, 0.3234, 0.9629], ["O", 0.3327, 0.202, 0.6428], ["O", 0.9557, 0.0515, 0.7387], ["Ga", 0.1804, 0.1803, 0.9378], ["O", 0.1857, 0.7302, 0.858], ["O", 0.9316, 0.5202, 0.7415], ["Ga", 0.0099, 0.8626, 0.6716], ["O", 0.5193, 0.1851, 0.9192], ["O", 0.3302, 0.8644, 0.9109], ["La", 0.5231, 0.8429, 0.6819]]}, "structure_after_r2scan": {"lattice_angstrom": [[9.228, 5.328, 0.0], [-9.228, 5.328, 0.0], [0.0, 0.0, 45.13]], "sites_fractional": [["Si", 0.989, 0.4936, 0.607], ["Si", 0.1633, 0.8351, 0.6089], ["Si", 0.9984, 0.998, 0.6065], ["Si", 0.1591, 0.3292, 0.608], ["Si", 0.3322, 0.6634, 0.6093], ["Si", 0.3317, 0.1739, 0.607], ["Si", 0.5061, 0.5025, 0.6058], ["Si", 0.6646, 0.8317, 0.6058], ["Si", 0.4977, 0.9981, 0.6078], ["Si", 0.6622, 0.3314, 0.6069], ["Si", 0.8339, 0.6688, 0.6074], ["Si", 0.8278, 0.1642, 0.6072], ["C", 0.1635, 0.665, 0.5958], ["C", 0.331, 0.0018, 0.5949], ["C", 0.1627, 0.1662, 0.5931], ["C", 0.3317, 0.4972, 0.5948], ["C", 0.4962, 0.8308, 0.5937], ["C", 0.4993, 0.3341, 0.5924], ["C", 0.6691, 0.6688, 0.5922], ["C", 0.8318, 0.9999, 0.5935], ["C", 0.6633, 0.1646, 0.5932], ["C", 0.8285, 0.5002, 0.5931], ["C", 0.9995, 0.8327, 0.5932], ["C", 0.9954, 0.3311, 0.5933], ["Si", 0.1663, 0.6665, 0.5525], ["Si", 0.3327, 0.0003, 0.5522], ["Si", 0.166, 0.1667, 0.5515], ["Si", 0.3328, 0.4993, 0.5521], ["Si", 0.4989, 0.8326, 0.5517], ["Si", 0.5, 0.3333, 0.5511], ["Si", 0.6675, 0.6669, 0.551], ["Si", 0.8332, 0.0003, 0.5515], ["Si", 0.666, 0.1661, 0.5516], ["Si", 0.8322, 0.5003, 0.5515], ["Si", 0.0, 0.833, 0.5515], ["Si", 0.9991, 0.3326, 0.5516], ["C", 0.1667, 0.5, 0.5376], ["C", 0.3333, 0.8333, 0.5376], ["C", 0.1667, 1.0, 0.5376], ["C", 0.3333, 0.3333, 0.5376], ["C", 0.5, 0.6667, 0.5376], ["C", 0.5, 0.1667, 0.5376], ["C", 0.6667, 0.5, 0.5376], ["C", 0.8333, 0.8333, 0.5376], ["C", 0.6667, 1.0, 0.5376], ["C", 0.8333, 0.3333, 0.5376], ["C", 0.0, 0.6667, 0.5376], ["C", 0.0, 0.1667, 0.5376], ["Si", 0.1667, 0.5, 0.4956], ["Si", 0.3333, 0.8333, 0.4956], ["Si", 0.1667, 1.0, 0.4956], ["Si", 0.3333, 0.3333, 0.4956], ["Si", 0.5, 0.6667, 0.4956], ["Si", 0.5, 0.1667, 0.4956], ["Si", 0.6667, 0.5, 0.4956], ["Si", 0.8333, 0.8333, 0.4956], ["Si", 0.6667, 1.0, 0.4956], ["Si", 0.8333, 0.3333, 0.4956], ["Si", 0.0, 0.6667, 0.4956], ["Si", 0.0, 0.1667, 0.4956], ["C", 0.1667, 0.6667, 0.4817], ["C", 0.3333, 0.0, 0.4817], ["C", 0.1667, 0.1667, 0.4817], ["C", 0.3333, 0.5, 0.4817], ["C", 0.5, 0.8333, 0.4817], ["C", 0.5, 0.3333, 0.4817], ["C", 0.6667, 0.6667, 0.4817], ["C", 0.8333, 0.0, 0.4817], ["C", 0.6667, 0.1667, 0.4817], ["C", 0.8333, 0.5, 0.4817], ["C", 0.0, 0.8333, 0.4817], ["C", 0.0, 0.3333, 0.4817], ["Si", 0.1667, 0.6667, 0.4398], ["Si", 0.3333, 0.0, 0.4398], ["Si", 0.1667, 0.1667, 0.4398], ["Si", 0.3333, 0.5, 0.4398], ["Si", 0.5, 0.8333, 0.4398], ["Si", 0.5, 0.3333, 0.4398], ["Si", 0.6667, 0.6667, 0.4398], ["Si", 0.8333, 0.0, 0.4398], ["Si", 0.6667, 0.1667, 0.4398], ["Si", 0.8333, 0.5, 0.4398], ["Si", 0.0, 0.8333, 0.4398], ["Si", 0.0, 0.3333, 0.4398], ["C", 1.0, 0.5, 0.426], ["C", 0.1667, 0.8333, 0.426], ["C", 0.0, 0.0, 0.426], ["C", 0.1667, 0.3333, 0.426], ["C", 0.3333, 0.6667, 0.426], ["C", 0.3333, 0.1667, 0.426], ["C", 0.5, 0.5, 0.426], ["C", 0.6667, 0.8333, 0.426], ["C", 0.5, 1.0, 0.426], ["C", 0.6667, 0.3333, 0.426], ["C", 0.8333, 0.6667, 0.426], ["C", 0.8333, 0.1667, 0.426], ["Si", 1.0, 0.5, 0.3841], ["Si", 0.1667, 0.8333, 0.3841], ["Si", 0.0, 0.0, 0.3841], ["Si", 0.1667, 0.3333, 0.3841], ["Si", 0.3333, 0.6667, 0.3841], ["Si", 0.3333, 0.1667, 0.3841], ["Si", 0.5, 0.5, 0.3841], ["Si", 0.6667, 0.8333, 0.3841], ["Si", 0.5, 1.0, 0.3841], ["Si", 0.6667, 0.3333, 0.3841], ["Si", 0.8333, 0.6667, 0.3841], ["Si", 0.8333, 0.1667, 0.3841], ["C", 0.1667, 0.6667, 0.3701], ["C", 0.3333, 0.0, 0.3701], ["C", 0.1667, 0.1667, 0.3701], ["C", 0.3333, 0.5, 0.3701], ["C", 0.5, 0.8333, 0.3701], ["C", 0.5, 0.3333, 0.3701], ["C", 0.6667, 0.6667, 0.3701], ["C", 0.8333, 0.0, 0.3701], ["C", 0.6667, 0.1667, 0.3701], ["C", 0.8333, 0.5, 0.3701], ["C", 0.0, 0.8333, 0.3701], ["C", 0.0, 0.3333, 0.3701], ["H", 0.1667, 0.6667, 0.3464], ["H", 0.3333, 0.0, 0.3464], ["H", 0.1667, 0.1667, 0.3464], ["H", 0.3333, 0.5, 0.3464], ["H", 0.5, 0.8333, 0.3464], ["H", 0.5, 0.3333, 0.3464], ["H", 0.6667, 0.6667, 0.3464], ["H", 0.8333, 0.0, 0.3464], ["H", 0.6667, 0.1667, 0.3464], ["H", 0.8333, 0.5, 0.3464], ["H", 0.0, 0.8333, 0.3464], ["H", 0.0, 0.3333, 0.3464], ["Si", 0.0018, 0.4981, 0.0002], ["Si", 0.1691, 0.833, 0.9998], ["Si", 0.0059, 0.0052, 0.9995], ["Si", 0.1668, 0.3332, 0.9994], ["Si", 0.3377, 0.6704, 0.9987], ["Si", 0.3343, 0.1657, 0.0011], ["Si", 0.5027, 0.499, 0.9996], ["Si", 0.6693, 0.8318, 0.9991], ["Si", 0.5013, 0.002, 0.0004], ["Si", 0.6673, 0.3332, 0.0004], ["Si", 0.8327, 0.6622, 0.0012], ["Si", 0.8347, 0.1678, 0.0004], ["C", 0.169, 0.6665, 0.0132], ["C", 0.3341, 0.9989, 0.0141], ["C", 0.17, 0.1695, 0.0142], ["C", 0.3347, 0.502, 0.0124], ["C", 0.5028, 0.8348, 0.013], ["C", 0.5009, 0.3323, 0.0143], ["C", 0.6675, 0.6665, 0.0143], ["C", 0.8357, 0.0003, 0.0129], ["C", 0.6678, 0.1664, 0.0141], ["C", 0.8356, 0.4972, 0.0144], ["C", 0.0024, 0.8347, 0.0131], ["C", 0.0014, 0.3329, 0.0141], ["Si", 0.1671, 0.6665, 0.0555], ["Si", 0.3333, 0.9996, 0.0559], ["Si", 0.1672, 0.1673, 0.0558], ["Si", 0.3334, 0.5005, 0.0551], ["Si", 0.5004, 0.8332, 0.0554], ["Si", 0.5002, 0.3332, 0.0559], ["Si", 0.6665, 0.6667, 0.0557], ["Si", 0.8336, 0.9997, 0.0553], ["Si", 0.6668, 0.1666, 0.0558], ["Si", 0.8336, 0.4989, 0.0559], ["Si", 0.0006, 0.8339, 0.0554], ["Si", 0.0001, 0.3332, 0.0558], ["C", 0.1667, 0.5, 0.0696], ["C", 0.3333, 0.8333, 0.0696], ["C", 0.1667, 1.0, 0.0696], ["C", 0.3333, 0.3333, 0.0696], ["C", 0.5, 0.6667, 0.0696], ["C", 0.5, 0.1667, 0.0696], ["C", 0.6667, 0.5, 0.0696], ["C", 0.8333, 0.8333, 0.0696], ["C", 0.6667, 1.0, 0.0696], ["C", 0.8333, 0.3333, 0.0696], ["C", 0.0, 0.6667, 0.0696], ["C", 0.0, 0.1667, 0.0696], ["Si", 0.1667, 0.5, 0.1116], ["Si", 0.3333, 0.8333, 0.1116], ["Si", 0.1667, 1.0, 0.1116], ["Si", 0.3333, 0.3333, 0.1116], ["Si", 0.5, 0.6667, 0.1116], ["Si", 0.5, 0.1667, 0.1116], ["Si", 0.6667, 0.5, 0.1116], ["Si", 0.8333, 0.8333, 0.1116], ["Si", 0.6667, 1.0, 0.1116], ["Si", 0.8333, 0.3333, 0.1116], ["Si", 0.0, 0.6667, 0.1116], ["Si", 0.0, 0.1667, 0.1116], ["C", 0.1667, 0.6667, 0.1256], ["C", 0.3333, 0.0, 0.1256], ["C", 0.1667, 0.1667, 0.1256], ["C", 0.3333, 0.5, 0.1256], ["C", 0.5, 0.8333, 0.1256], ["C", 0.5, 0.3333, 0.1256], ["C", 0.6667, 0.6667, 0.1256], ["C", 0.8333, 0.0, 0.1256], ["C", 0.6667, 0.1667, 0.1256], ["C", 0.8333, 0.5, 0.1256], ["C", 0.0, 0.8333, 0.1256], ["C", 0.0, 0.3333, 0.1256], ["Si", 0.1667, 0.6667, 0.1674], ["Si", 0.3333, 0.0, 0.1674], ["Si", 0.1667, 0.1667, 0.1674], ["Si", 0.3333, 0.5, 0.1674], ["Si", 0.5, 0.8333, 0.1674], ["Si", 0.5, 0.3333, 0.1674], ["Si", 0.6667, 0.6667, 0.1674], ["Si", 0.8333, 0.0, 0.1674], ["Si", 0.6667, 0.1667, 0.1674], ["Si", 0.8333, 0.5, 0.1674], ["Si", 0.0, 0.8333, 0.1674], ["Si", 0.0, 0.3333, 0.1674], ["C", 1.0, 0.5, 0.1812], ["C", 0.1667, 0.8333, 0.1812], ["C", 0.0, 0.0, 0.1812], ["C", 0.1667, 0.3333, 0.1812], ["C", 0.3333, 0.6667, 0.1812], ["C", 0.3333, 0.1667, 0.1812], ["C", 0.5, 0.5, 0.1812], ["C", 0.6667, 0.8333, 0.1812], ["C", 0.5, 1.0, 0.1812], ["C", 0.6667, 0.3333, 0.1812], ["C", 0.8333, 0.6667, 0.1812], ["C", 0.8333, 0.1667, 0.1812], ["Si", 1.0, 0.5, 0.2232], ["Si", 0.1667, 0.8333, 0.2232], ["Si", 0.0, 0.0, 0.2232], ["Si", 0.1667, 0.3333, 0.2232], ["Si", 0.3333, 0.6667, 0.2232], ["Si", 0.3333, 0.1667, 0.2232], ["Si", 0.5, 0.5, 0.2232], ["Si", 0.6667, 0.8333, 0.2232], ["Si", 0.5, 1.0, 0.2232], ["Si", 0.6667, 0.3333, 0.2232], ["Si", 0.8333, 0.6667, 0.2232], ["Si", 0.8333, 0.1667, 0.2232], ["C", 0.1667, 0.6667, 0.2371], ["C", 0.3333, 0.0, 0.2371], ["C", 0.1667, 0.1667, 0.2371], ["C", 0.3333, 0.5, 0.2371], ["C", 0.5, 0.8333, 0.2371], ["C", 0.5, 0.3333, 0.2371], ["C", 0.6667, 0.6667, 0.2371], ["C", 0.8333, 0.0, 0.2371], ["C", 0.6667, 0.1667, 0.2371], ["C", 0.8333, 0.5, 0.2371], ["C", 0.0, 0.8333, 0.2371], ["C", 0.0, 0.3333, 0.2371], ["H", 0.1667, 0.6667, 0.2609], ["H", 0.3333, 0.0, 0.2609], ["H", 0.1667, 0.1667, 0.2609], ["H", 0.3333, 0.5, 0.2609], ["H", 0.5, 0.8333, 0.2609], ["H", 0.5, 0.3333, 0.2609], ["H", 0.6667, 0.6667, 0.2609], ["H", 0.8333, 0.0, 0.2609], ["H", 0.6667, 0.1667, 0.2609], ["H", 0.8333, 0.5, 0.2609], ["H", 0.0, 0.8333, 0.2609], ["H", 0.0, 0.3333, 0.2609], ["O", 0.1575, 0.4146, 0.8374], ["O", 0.6178, 0.9731, 0.9145], ["Ga", 0.4941, 0.9502, 0.8811], ["La", 0.8415, 0.0624, 0.8856], ["Ga", 0.7842, 0.8986, 0.7277], ["O", 0.6115, 0.9228, 0.8546], ["O", 0.4664, 0.7719, 0.7384], ["La", 0.4492, 0.5575, 0.7454], ["La", 0.1038, 0.7592, 0.812], ["O", 0.5868, 0.0388, 0.7925], ["O", 0.8425, 0.6863, 0.6447], ["O", 0.3266, 0.1544, 0.9644], ["Ga", 0.1857, 0.8705, 0.8855], ["Ga", 0.3579, 0.8552, 0.738], ["O", 0.3625, 0.3173, 0.7224], ["La", 0.297, 0.4284, 0.8856], ["O", 0.1456, 0.2199, 0.7846], ["Ga", 0.0612, 0.5712, 0.8839], ["O", 0.9276, 0.2817, 0.7612], ["Ga", 0.9979, 0.3248, 0.9372], ["O", 0.5035, 0.4911, 0.9642], ["O", 0.9623, 0.4965, 0.8044], ["O", 0.1392, 0.5074, 0.9131], ["O", 0.0041, 0.7307, 0.7006], ["O", 0.8334, 0.1816, 0.9638], ["Ga", 0.0185, 0.7233, 0.7404], ["O", 0.3325, 0.6567, 0.6462], ["O", 0.4556, 0.0816, 0.8607], ["O", 0.3577, 0.3127, 0.9181], ["O", 0.1439, 0.3193, 0.6445], ["O", 0.7996, 0.8251, 0.8919], ["Ga", 0.9545, 0.1318, 0.7743], ["O", 0.3207, 0.8417, 0.6968], ["O", 0.6716, 0.5084, 0.9108], ["O", 0.1533, 0.8375, 0.6459], ["O", 0.0229, 0.02, 0.9631], ["Ga", 0.3517, 0.0226, 0.9374], ["O", 0.6072, 0.3331, 0.8216], ["O", 0.6638, 0.2847, 0.762], ["Ga", 0.6388, 0.6458, 0.8908], ["O", 0.4381, 0.0559, 0.7376], ["O", 0.8263, 0.8586, 0.6899], ["O", 0.4851, 0.6613, 0.9063], ["O", 0.1951, 0.7848, 0.7603], ["O", 0.2912, 0.2564, 0.847], ["O", 0.214, 0.4918, 0.7168], ["Ga", 0.6888, 0.6846, 0.6642], ["O", 0.5356, 0.5179, 0.6418], ["La", 0.3958, 0.086, 0.6774], ["La", 0.6539, 0.3328, 0.8761], ["O", 0.9441, 0.3413, 0.6929], ["O", 0.3376, 0.0886, 0.7989], ["La", 0.3482, 0.4034, 0.6749], ["O", 0.3431, 0.6916, 0.9608], ["O", 0.02, 0.4975, 0.9633], ["O", 0.8201, 0.162, 0.6442], ["O", 0.9865, 0.8227, 0.7714], ["O", 0.9051, 0.4482, 0.8631], ["O", 0.6631, 0.8219, 0.642], ["O", 0.181, 0.8301, 0.9627], ["Ga", 0.7904, 0.3037, 0.6655], ["O", 0.5005, 0.0118, 0.9634], ["O", 0.8232, 0.9728, 0.7974], ["Ga", 0.8101, 0.7942, 0.7858], ["O", 0.6568, 0.3235, 0.6429], ["O", 0.6685, 0.8288, 0.9627], ["Ga", 0.3139, 0.1018, 0.8398], ["Ga", 0.5883, 0.4999, 0.8206], ["La", 0.1311, 0.6211, 0.6763], ["Ga", 0.6402, 0.1463, 0.7316], ["Ga", 0.5375, 0.1785, 0.7946], ["O", 0.658, 0.3233, 0.964], ["O", 0.4305, 0.4711, 0.7977], ["Ga", 0.5222, 0.7918, 0.9366], ["O", 0.144, 0.9346, 0.8501], ["O", 0.1518, 0.0378, 0.6946], ["Ga", 0.6941, 0.0167, 0.8196], ["O", 0.495, 0.9896, 0.644], ["O", 0.7047, 0.7411, 0.7518], ["La", 0.2281, 0.1059, 0.7469], ["O", 0.1864, 0.004, 0.9154], ["O", 0.0583, 0.2097, 0.9117], ["O", 0.767, 0.6554, 0.8127], ["O", 0.9597, 0.4737, 0.6428], ["Ga", 0.2524, 0.3394, 0.815], ["O", 0.5499, 0.5169, 0.86], ["O", 0.8298, 0.6463, 0.966], ["Ga", 0.671, 0.1664, 0.9404], ["Ga", 0.8498, 0.4022, 0.7733], ["La", 0.9269, 0.8109, 0.933], ["Ga", 0.0281, 0.4056, 0.7292], ["Ga", 0.5364, 0.3755, 0.9391], ["O", 0.9978, 0.992, 0.6429], ["Ga", 0.9709, 0.377, 0.8331], ["O", 0.8241, 0.2637, 0.912], ["O", 0.6451, 0.2205, 0.695], ["O", 0.8456, 0.1826, 0.8373], ["La", 0.9707, 0.1298, 0.6798], ["O", 0.0518, 0.7004, 0.9103], ["O", 0.547, 0.6273, 0.6939], ["Ga", 0.1636, 0.662, 0.9419], ["O", 0.7125, 0.0242, 0.7179], ["O", 0.1504, 0.3188, 0.9629], ["O", 0.3359, 0.2017, 0.6428], ["O", 0.9674, 0.0516, 0.739], ["Ga", 0.1834, 0.1768, 0.9381], ["O", 0.1832, 0.7153, 0.8584], ["O", 0.948, 0.5233, 0.7418], ["Ga", 0.0202, 0.8679, 0.6718], ["O", 0.5237, 0.184, 0.9189], ["O", 0.3389, 0.8722, 0.9081], ["La", 0.532, 0.8456, 0.6813]]}, "definitions": "The barrier for holes is the channel's valence edge less the insulator's, and that for electrons is the insulator's conduction edge less the channel's. By our own rule, the glass's valence edge passes over one filled level for every 20 anions, which in oxides usually puts it 0.2 to 0.7 eV under the highest, and with nitrogen can put it further. Its conduction edge passes over up to as many empty levels that are spread over fewer than ten atoms.", "run_times": ["r²SCAN and HSE06 on the channel's crystal (8 atoms): 8 s on 16 vCPUs (Intel Xeon).", "melt, quench and vibrations of the glass with PET-MAD, 6 runs (110 atoms): 2,266 to 2,457 s each on 4 vCPUs (AMD EPYC).", "r²SCAN relaxation of the glass in the DFT code, 6 runs (110 atoms): 172 to 294 s each on 16 vCPUs (AMD EPYC, Intel Xeon).", "levels of the glass in the DFT code, once with HSE06 and twice with dielectric-dependent PBE0, 6 runs (110 atoms): 344 to 837 s each on 16 vCPUs (AMD EPYC, Intel Xeon).", "melt and quench of the insulator on the channel with PET-MAD, 10 runs (280 atoms): 800 to 2,913 s each on 16 vCPUs (AMD EPYC).", "r²SCAN relaxation of the stack in the DFT code, 10 runs (376 atoms): 217 to 989 s each on 16 vCPUs (AMD EPYC, Intel Xeon)."]}